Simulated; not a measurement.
{"formula": "C16H14INO", "space_group": "P2_1", "property": "refractive index and optical absorption", "method": {"name": "r²SCAN+rVV10 by independent particles, moved to HSE06's gap, without excitons, local fields, phonons or spin–orbit coupling", "program": "dft", "known_error": "In our tests on three crystals of molecules or rare-gas atoms the refractive index was 6 to 9% too high, partly because their relaxed cells are denser than the measured ones."}, "notes": ["The onsets rest on HSE06's gap, which is too narrow in such crystals, and leave out excitons, which lower a real edge and so take back much of that error, or reverse it. In our two tests, that gap lay 0.3 and 0.4 eV above the measured edge of absorption.", "The remaining notes are on the crystal's structure and ground state.", "In a crystal of molecules, the gap in r²SCAN+rVV10 was typically 35 to 45% narrower than by G₀W₀ in our tests."], "structure": {"cell": {"a": 7.119, "b": 9.226, "c": 10.822, "beta": 97.34}, "sites": [["C", "2a", 0.0027, 0, 0.3585], ["C", "2a", 0.0065, 0.5136, 0.4204], ["C", "2a", 0.043, 0.6041, 0.7333], ["C", "2a", 0.1184, 0.0366, 0.4842], ["C", "2a", 0.1204, 0.4965, 0.3479], ["C", "2a", 0.1374, 0.5598, 0.8475], ["C", "2a", 0.1398, 0.3198, 0.7669], ["C", "2a", 0.1844, 0.4145, 0.866], ["C", "2a", 0.2602, 0.486, 0.2664], ["C", "2a", 0.2929, 0.9362, 0.5072], ["C", "2a", 0.3151, 0.6113, 0.2068], ["C", "2a", 0.3511, 0.3544, 0.2475], ["C", "2a", 0.4367, 0.9619, 0.4167], ["C", "2a", 0.459, 0.6059, 0.1322], ["C", "2a", 0.4505, 0.9748, 0.8838], ["C", "2a", 0.4955, 0.3487, 0.1727], ["H", "2a", 0.0043, 0.7162, 0.7151], ["H", "2a", 0.1111, 0.243, 0.5359], ["H", "2a", 0.1716, 0.6378, 0.922], ["H", "2a", 0.1771, 0.2057, 0.7746], ["H", "2a", 0.2436, 0.8238, 0.5026], ["H", "2a", 0.2454, 0.7133, 0.2208], ["H", "2a", 0.2538, 0.3758, 0.9547], ["H", "2a", 0.3124, 0.2582, 0.2957], ["H", "2a", 0.3574, 0.9571, 0.6024], ["H", "2a", 0.3738, 0.9484, 0.3197], ["H", "2a", 0.4336, 0.7467, 0.8389], ["H", "2a", 0.4469, 0.3845, 0.5651], ["H", "2a", 0.4957, 0.0711, 0.4275], ["H", "2a", 0.5002, 0.7039, 0.0875], ["O", "2a", 0.1831, 0.1814, 0.4838], ["N", "2a", 0.0489, 0.3613, 0.6573], ["I", "2a", 0.2273, 0.9718, 0.9935]], "relaxed_in": "r²SCAN+rVV10", "starting_structure": "a measured one from the Crystallography Open Database"}, "values": {"refractive_index_at_long_wavelengths": 1.81, "electronic_permittivity": 3.28, "refractive_index_at_589_nm": 1.87, "refractive_index_at_589_nm_by_polarisation": {"at 46° from a": 1.69, "along b": 1.82, "at 39° from c": 2.08}, "birefringence_at_long_wavelengths": 0.324, "birefringence_at_589_nm": 0.389, "abbe_number": 18, "onset_of_direct_absorption_at_1_per_μm_eV": 4.17, "onset_above_band_gap_eV": 0.02, "onset_of_direct_absorption_at_10_per_μm_eV": 4.21, "direct_absorption_at_589_nm_per_μm": 0, "efficiency_of_an_ideal_solar_cell_0.5_μm_thick_by_direct_absorption_percent": 0.0}, "ground_state": {"method": "r²SCAN+rVV10", "program": "dft", "energy_above_hull_meV_per_atom": 274, "magnetic_order": "none"}, "notes_on_the_results": {"notes": ["Every transition is moved up by 0.75 eV, which makes the least direct gap 4.17 eV, as in HSE06. The band gap in HSE06 is 4.15 eV, and without phonons nothing is absorbed between the two.", "The transition across r²SCAN+rVV10's least direct gap, at Γ, is allowed: its Kane energy 2|p|²/m is 1.00 eV, as a mean over polarisations. That is summed over the 2 transitions within about 0.03 eV of the lowest.", "Some polarisation reaches 1 per μm at 4.17 eV, and at 4.30 eV all of them do, a spread of 0.12 eV. The first polarisation lies at 39° from a and the last at 49° from a, 88° apart.", "Up to 11 eV, the mean ε₂, smoothed by 0.1 eV, has peaks of 5.0 at 4.4 eV, 3.3 at 6.2 eV and 2.7 at 7.6 eV.", "Local fields, which are strong in a molecule or a molecular ion, would lower the index most along its bonds, and can halve the birefringence, though they hardly changed a carbonate's. If p, d or f levels of I form a band edge, spin–orbit coupling mixes them, which can shrink the spread between polarisations."]}, "run_times": {"this_property": ["HSE06 single point with band energies (66 atoms, 12 k-points, bands at 6 k-points): 43 s on 32 vCPUs (Intel Xeon).", "r²SCAN+rVV10 single point with independent-particle optics (66 atoms, 24 k-points, 12-point k-mesh for the optics, 272 bands, k·p interpolation between the k-points): 56 s on 16 vCPUs (AMD EPYC).", "r²SCAN+rVV10 single point with independent-particle optics (66 atoms, 24 k-points, 1 k-point for the optics, 94 empty bands): 56 s on 16 vCPUs (Intel Xeon).", "Together these used 53 vCPU-minutes."]}}